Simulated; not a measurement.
{"formula": "Rb3La2AcTe6", "space_group": "C2/m", "property": "refractive index and optical absorption", "method": {"name": "r²SCAN with spin–orbit coupling, by independent particles, with the shift that would give HSE06's gap without the coupling, and without excitons, local fields or phonons", "program": "dft", "known_error": "In our tests it missed 15 measured gaps of compounds of Tl, Pb or Bi by 0.4 eV on average, mostly too low, and eight refractive indices were 4% too high."}, "notes": ["Each transition is smeared by 0.1 eV, which limits how well an onset is placed.", "r²SCAN misplaces the f levels of La, so the transitions from or to them are unreliable.", "The onsets share the error of HSE06's gap. In our tests on 150 semiconductors to which it gave 1 to 4 eV, HSE06 missed the measured gap by 0.3 eV on average, and was up to about 1 eV too narrow in ionic ones.", "The remaining notes are on the crystal's structure and ground state.", "The gap in r²SCAN+rVV10 is typically 20 to 30% too narrow, by our tests.", "With spin–orbit coupling a gap in r²SCAN+rVV10 is usually too narrow, so it needn't be nearer the real one than the gap without."], "structure": {"cell": {"a": 8.24, "b": 14.273, "c": 8.861, "beta": 108.07}, "sites": [["Rb", "2a", 0, 0, 0], ["Rb", "4g", 0, 0.3351, 0], ["La", "4h", 0, 0.1669, 0.5], ["Ac", "2d", 0, 0.5, 0.5], ["Te", "4i", 0.23, 0, 0.7118], ["Te", "8j", 0.2412, 0.3298, 0.7125]], "relaxed_in": "r²SCAN+rVV10", "starting_structure": "a calculated one from the Alexandria database"}, "values": {"refractive_index_at_long_wavelengths": 2.38, "electronic_permittivity": 5.65, "refractive_index_at_589_nm": 2.65, "refractive_index_at_589_nm_by_polarisation": {"perpendicular to the ab plane": 2.49, "along b": 2.73, "along a": 2.73}, "birefringence_at_long_wavelengths": 0.139, "birefringence_at_589_nm": 0.239, "abbe_number": null, "onset_of_direct_absorption_at_1_per_μm_eV": 2.55, "onset_above_band_gap_eV": 0.47, "onset_of_direct_absorption_at_10_per_μm_eV": 2.78, "direct_absorption_at_589_nm_per_μm": 0, "efficiency_of_an_ideal_solar_cell_0.5_μm_thick_by_direct_absorption_percent": 8.9}, "ground_state": {"method": "r²SCAN+rVV10", "program": "dft", "energy_above_hull_meV_per_atom": 2, "magnetic_order": "none"}, "notes_on_the_results": {"notes": ["Every transition is moved up by 0.32 eV, which without the coupling would make the least direct gap 2.66 eV, as in HSE06. The coupling narrows r²SCAN's least direct gap by 0.12 eV, to 2.23 eV, which the shift makes 2.55 eV. It narrows r²SCAN's band gap by 0.26 eV, and the same change turns the 2.34 eV in HSE06 into 2.07 eV.", "Up to 10 eV, the mean ε₂, smoothed by 0.1 eV, has peaks of 6.1 at 3.4 eV and 8.1 at 5.7 eV.", "The mean index rises by 0.4293 from 656 to 486 nm, for an Abbe number of 3.8, which doesn't count, since the crystal absorbs at or near those wavelengths.", "Sunlight (AM1.5G) offers 13.0 mA/cm² above the band gap of 2.07 eV, of which a film 500 nm thick on a mirror, with no reflection at its front, absorbs 5.5 by direct transitions. With only the radiative loss of a perfect absorber with that gap, a film's efficiency would be 8.9%. With so indirect a gap a real film also absorbs with a phonon's help, as silicon does, and could be far more efficient.", "Without the coupling, by the same functional and shift, absorption would reach 1 per μm at 2.76 eV, which is 0.42 eV above its band gap of 2.34 eV; the index at 589 nm would be 2.62; a film's efficiency would be 6.7%."]}, "run_times": {"this_property": ["r²SCAN single point (12 atoms, 3×3×3 k-mesh): 30 s on 4 vCPUs (Intel Xeon).", "r²SCAN single point (12 atoms, 100 k-points): 13 s on 16 vCPUs (AMD EPYC).", "r²SCAN single point with band energies, 3 runs (12 atoms, 3×3×3 k-mesh): from 10 s (bands at 45 k-points) to 14 s (bands at 65 k-points) on 16 vCPUs (AMD EPYC), summing to 34 s.", "HSE06 single point with band energies (12 atoms, 3×3×3 k-mesh, bands at 8 k-points): 19 s on 32 vCPUs (AMD EPYC).", "r²SCAN+SOC single point with band energies (12 atoms, 3×3×3 k-mesh, with a search for the band edges over many further k-points): 17 min on 16 vCPUs (Intel Xeon).", "r²SCAN+SOC single point with independent-particle optics (12 atoms, 4×4×4 k-mesh, 8×8×8 k-mesh for the optics, 238 empty bands): 61 min on 32 vCPUs (Intel Xeon).", "r²SCAN single point with independent-particle optics (12 atoms, 4×4×4 k-mesh, 8×8×8 k-mesh for the optics, 119 empty bands): 4.9 min on 16 vCPUs (Intel Xeon).", "r²SCAN single point with independent-particle optics (12 atoms, 36 k-points, 119 empty bands, k·p interpolation between the k-points): 24 min on 4 vCPUs (Intel Xeon).", "Together these used 41 vCPU-hours."]}}